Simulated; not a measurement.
{"series": "The Ge–Lu system: Hall coefficients", "what_changes": "the structure, and the share of Lu where the formulas differ", "about": "These values are gathered from the members' own records, and the series may have further members that aren't given here. A pair of members is compared in the methods that have both. The methods disagree on it if two put it in opposite orders, each by more than any stated margin, and it's otherwise too close to tell if one is within that margin. Signs are counted likewise. A percentage is null where the mean size is within the margin. Agreement between methods doesn't show that they're right.", "quantities": [{"quantity": "the mean weak-field Hall coefficient at 295 K, for equal mean free paths, in 1e-10 m³/C", "methods_and_checks": ["Plane-wave PAW DFT, on perfect crystals at zero pressure, some of which may really be disordered, or stable only at another pressure or temperature. The main method is r²SCAN. Every method takes the main one's 0 K lattice. The transport is semiclassical, and the scattering isn't calculated: all states are assumed to have equal paths. The mean is a third of the Hall tensor's trace, and is negative for electrons. Our Hall coefficients missed their lab check, which was fixed beforehand for equal paths. In 15 nonmagnetic compounds at room temperature, two of them silicides and none an aluminide, the main method's differed from the measured ones by a median 59%, with one sign wrong, and 5 of 14 elements' signs were wrong too. For equal times the compounds' differed by 57%, with no sign wrong. With the phonons' own scattering they differed by 39%, with no sign wrong, in the 14 that gave a value. Most of the measurements are of films or were read off figures, and three doubtful ones were left out. Other studies of three of our worst misses, which we looked for only afterwards, differ from those used by up to tenfold and lie nearer to ours, so these figures may overstate our errors up to twofold."], "members": [{"member": "LuGe2 (Cmcm)", "note": "In HSE06 the program warned of a possible lower state, with a gap or unpaired spins, though true metals can get that warning too. None was searched for. In r²SCAN its ρλ differs 2.4-fold between directions, so a polycrystal's Hall coefficient can lie far from this mean.", "r²SCAN": 2.94, "PBEsol": 2.5, "LAK": 2.99, "HSE06": 2.9, "r²SCAN with spin–orbit coupling": 2.95}, {"member": "Lu3Ge4 (Cmcm)", "note": "In HSE06 the program warned of a possible lower state, with a gap or unpaired spins, though true metals can get that warning too. None was searched for.", "r²SCAN": 5.95, "PBEsol": 5.31, "LAK": 5.96, "HSE06": 6.13, "r²SCAN with spin–orbit coupling": 5.99}, {"member": "Lu5Ge3 (P6_3/mcm)", "note": "In HSE06 the program warned of a possible lower state, with a gap or unpaired spins, though true metals can get that warning too. None was searched for.", "r²SCAN": -11.4, "PBEsol": -12.6, "LAK": -10.7, "HSE06": -11.7, "r²SCAN with spin–orbit coupling": -12.1}], "agreement": {"margin": 0.05, "all methods": {"on_each_member's_sign": {"agree": 3, "disagree": 0}, "on_each_pair's_order": {"agree": 3, "disagree": 0}}, "PBEsol against r²SCAN": {"on_each_member's_sign": {"agree": 3, "disagree": 0}, "on_each_pair's_order": {"agree": 3, "disagree": 0}, "mean_difference": -0.76, "mean_absolute_difference_as_percent_of_the_mean_size": 11.2, "mean_absolute_difference_in_changes_between_members_as_percent_of_their_mean_size": 4.4}, "LAK against r²SCAN": {"on_each_member's_sign": {"agree": 3, "disagree": 0}, "on_each_pair's_order": {"agree": 3, "disagree": 0}, "mean_difference": 0.253, "mean_absolute_difference_as_percent_of_the_mean_size": 3.7, "mean_absolute_difference_in_changes_between_members_as_percent_of_their_mean_size": 4.0}, "HSE06 against r²SCAN": {"on_each_member's_sign": {"agree": 3, "disagree": 0}, "on_each_pair's_order": {"agree": 3, "disagree": 0}, "mean_difference": -0.0533, "mean_absolute_difference_as_percent_of_the_mean_size": 2.6, "mean_absolute_difference_in_changes_between_members_as_percent_of_their_mean_size": 2.8}, "r²SCAN with spin–orbit coupling against r²SCAN": {"on_each_member's_sign": {"agree": 3, "disagree": 0}, "on_each_pair's_order": {"agree": 3, "disagree": 0}, "mean_difference": -0.217, "mean_absolute_difference_as_percent_of_the_mean_size": 3.7, "mean_absolute_difference_in_changes_between_members_as_percent_of_their_mean_size": 4.3}}}, {"quantity": "the mean weak-field Hall coefficient at 295 K, for equal relaxation times, in 1e-10 m³/C", "methods_and_checks": ["Plane-wave PAW DFT, on perfect crystals at zero pressure, some of which may really be disordered, or stable only at another pressure or temperature. The main method is r²SCAN. Every method takes the main one's 0 K lattice. The transport is semiclassical, and the scattering isn't calculated: all states are assumed to have equal times. The mean is a third of the Hall tensor's trace, and is negative for electrons. Our Hall coefficients missed their lab check, which was fixed beforehand for equal paths. In 15 nonmagnetic compounds at room temperature, two of them silicides and none an aluminide, the main method's differed from the measured ones by a median 59%, with one sign wrong, and 5 of 14 elements' signs were wrong too. For equal times the compounds' differed by 57%, with no sign wrong. With the phonons' own scattering they differed by 39%, with no sign wrong, in the 14 that gave a value. Most of the measurements are of films or were read off figures, and three doubtful ones were left out. Other studies of three of our worst misses, which we looked for only afterwards, differ from those used by up to tenfold and lie nearer to ours, so these figures may overstate our errors up to twofold."], "members": [{"member": "LuGe2 (Cmcm)", "note": "In HSE06 the program warned of a possible lower state, with a gap or unpaired spins, though true metals can get that warning too. None was searched for. In r²SCAN its ρλ differs 2.4-fold between directions, so a polycrystal's Hall coefficient can lie far from this mean.", "r²SCAN": 1.27, "PBEsol": 1.01, "LAK": 1.37, "HSE06": 1.32, "r²SCAN with spin–orbit coupling": 1.23}, {"member": "Lu3Ge4 (Cmcm)", "note": "In HSE06 the program warned of a possible lower state, with a gap or unpaired spins, though true metals can get that warning too. None was searched for.", "r²SCAN": 8.09, "PBEsol": 7.7, "LAK": 8.02, "HSE06": 8.13, "r²SCAN with spin–orbit coupling": 8.09}, {"member": "Lu5Ge3 (P6_3/mcm)", "note": "In HSE06 the program warned of a possible lower state, with a gap or unpaired spins, though true metals can get that warning too. None was searched for.", "r²SCAN": -18.9, "PBEsol": -22.5, "LAK": -17.4, "HSE06": -18.3, "r²SCAN with spin–orbit coupling": -22.3}], "agreement": {"margin": 0.05, "all methods": {"on_each_member's_sign": {"agree": 3, "disagree": 0}, "on_each_pair's_order": {"agree": 3, "disagree": 0}}, "PBEsol against r²SCAN": {"on_each_member's_sign": {"agree": 3, "disagree": 0}, "on_each_pair's_order": {"agree": 3, "disagree": 0}, "mean_difference": -1.42, "mean_absolute_difference_as_percent_of_the_mean_size": 15.0, "mean_absolute_difference_in_changes_between_members_as_percent_of_their_mean_size": 12.4}, "LAK against r²SCAN": {"on_each_member's_sign": {"agree": 3, "disagree": 0}, "on_each_pair's_order": {"agree": 3, "disagree": 0}, "mean_difference": 0.51, "mean_absolute_difference_as_percent_of_the_mean_size": 5.9, "mean_absolute_difference_in_changes_between_members_as_percent_of_their_mean_size": 5.8}, "HSE06 against r²SCAN": {"on_each_member's_sign": {"agree": 3, "disagree": 0}, "on_each_pair's_order": {"agree": 3, "disagree": 0}, "mean_difference": 0.23, "mean_absolute_difference_as_percent_of_the_mean_size": 2.4, "mean_absolute_difference_in_changes_between_members_as_percent_of_their_mean_size": 2.1}, "r²SCAN with spin–orbit coupling against r²SCAN": {"on_each_member's_sign": {"agree": 3, "disagree": 0}, "on_each_pair's_order": {"agree": 3, "disagree": 0}, "mean_difference": -1.15, "mean_absolute_difference_as_percent_of_the_mean_size": 12.2, "mean_absolute_difference_in_changes_between_members_as_percent_of_their_mean_size": 12.6}}}, {"quantity": "the transverse magnetoresistance at 295 K, in 10 T and for a path of 10 nm, in %", "methods_and_checks": ["Plane-wave PAW DFT, on perfect crystals at zero pressure, some of which may really be disordered, or stable only at another pressure or temperature. The main method is r²SCAN. Every method takes the main one's 0 K lattice. The transport is semiclassical, and the scattering isn't calculated: all states are assumed to have equal paths. It's a mean over three axes at right angles, and has no lab check."], "members": [{"member": "LuGe2 (Cmcm)", "note": "In HSE06 the program warned of a possible lower state, with a gap or unpaired spins, though true metals can get that warning too. None was searched for.", "r²SCAN": 2.0, "PBEsol": 1.9, "LAK": 1.9, "HSE06": 2.0, "r²SCAN with spin–orbit coupling": 1.9}, {"member": "Lu3Ge4 (Cmcm)", "note": "In HSE06 the program warned of a possible lower state, with a gap or unpaired spins, though true metals can get that warning too. None was searched for.", "r²SCAN": 1.8, "PBEsol": 2.0, "LAK": 1.9, "HSE06": 1.8, "r²SCAN with spin–orbit coupling": 3.0}, {"member": "Lu5Ge3 (P6_3/mcm)", "note": "In HSE06 the program warned of a possible lower state, with a gap or unpaired spins, though true metals can get that warning too. None was searched for.", "r²SCAN": 1.9, "PBEsol": 2.1, "LAK": 2.0, "HSE06": 1.9, "r²SCAN with spin–orbit coupling": 2.0}], "agreement": {"margin": 0.01, "all methods": {"on_each_member's_sign": {"agree": 3, "disagree": 0}, "on_each_pair's_order": {"agree": 0, "disagree": 3}}, "PBEsol against r²SCAN": {"on_each_member's_sign": {"agree": 3, "disagree": 0}, "on_each_pair's_order": {"agree": 1, "disagree": 2}, "mean_difference": 0.1, "mean_absolute_difference_as_percent_of_the_mean_size": 8.8, "mean_absolute_difference_in_changes_between_members_as_percent_of_their_mean_size": 150.0}, "LAK against r²SCAN": {"on_each_member's_sign": {"agree": 3, "disagree": 0}, "on_each_pair's_order": {"agree": 1, "disagree": 1, "too_close_to_tell": 1}, "mean_difference": 0.0333, "mean_absolute_difference_as_percent_of_the_mean_size": 5.3, "mean_absolute_difference_in_changes_between_members_as_percent_of_their_mean_size": 100.0}, "HSE06 against r²SCAN": {"on_each_member's_sign": {"agree": 3, "disagree": 0}, "on_each_pair's_order": {"agree": 3, "disagree": 0}, "mean_difference": 0.0, "mean_absolute_difference_as_percent_of_the_mean_size": 0.0, "mean_absolute_difference_in_changes_between_members_as_percent_of_their_mean_size": 0.0}, "r²SCAN with spin–orbit coupling against r²SCAN": {"on_each_member's_sign": {"agree": 3, "disagree": 0}, "on_each_pair's_order": {"agree": 0, "disagree": 3}, "mean_difference": 0.4, "mean_absolute_difference_as_percent_of_the_mean_size": 24.6, "mean_absolute_difference_in_changes_between_members_as_percent_of_their_mean_size": 650.0}}}]}